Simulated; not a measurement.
{"formula": "PdPtAg2", "space_group": "P6_3/mmc", "property": "electric field gradients and quadrupole couplings", "method": {"name": "r²SCAN", "program": "dft", "known_error": "In our tests on 74 crystals, 83 quadrupole couplings of various elements lay typically 10% from the measured ones, and within 25% four times in five, though small ones can be far off."}, "notes": ["Spin–orbit coupling is left out, which can move the gradients at and beside Pt. In our tests it moved some heavy elements' by next to nothing, and Bi's in Bi₂Se₃ by over half."], "caution": "Some of these results are doubtful; see the notes after them.", "structure": {"cell": {"a": 2.801, "c": 18.813}, "sites": [["Pd", "2a", 0, 0, 0], ["Pt", "2c", "1/3", "2/3", 0.25], ["Ag", "4f", "1/3", "2/3", 0.6233]], "relaxed_in": "r²SCAN", "starting_structure": "a calculated one from the Alexandria database"}, "values": {"sites": null}, "ground_state": {"method": "r²SCAN", "program": "dft", "energy_above_hull_meV_per_atom": 7, "magnetic_order": "none"}, "notes_on_the_results": {"notes": ["The gradients are for atoms at rest. Vzz is the tensor's principal value of largest size, in 10²¹ V/m², and η its asymmetry. None is given as a value, since a gradient at Pt didn't settle.", "The gradient at Pt didn't settle, since its Vzz of about +0.47 changes by 0.90 on a coarser mesh of k-points.", "Vzz at other sites: Pd −1.10, Ag −4.62.", "At another element's site that isn't called unsure, a coarser mesh of k-points may change the gradient by up to a quarter, or by 0.04 × 10²¹ V/m² where it is small."]}, "run_times": {"this_property": ["r²SCAN single point with electric field gradients (8 atoms, 4,205 k-points, 800 eV cutoff): 30 s on 16 vCPUs (AMD EPYC).", "r²SCAN single point with electric field gradients (8 atoms, 2,116 k-points, 800 eV cutoff): 71 s on 4 vCPUs (AMD EPYC).", "Together these used 13 vCPU-minutes."]}}